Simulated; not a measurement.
{"formula": "Mg5NiPd2In2", "space_group": "P4/mbm", "property": "electric field gradients and quadrupole couplings", "method": {"name": "r²SCAN", "program": "our DFT code", "known_error": "In our tests on 74 crystals, 83 quadrupole couplings of various elements lay typically 10% from the measured ones, and within 25% four times in five, though small ones can be far off."}, "notes": ["The gradients are for atoms at rest. Vzz is the tensor's principal value of largest size. A coupling is the size of eQVzz/h, for the isotope's tabulated quadrupole moment Q (Stone, IAEA, INDC(NDS)-0833, 2021). A site's number counts its element's sites in the structure's order.", "Spin–orbit coupling is left out, which can move the gradients at and beside In. In our tests it moved some heavy elements' by next to nothing, and Bi's in Bi₂Se₃ by over half.", "The gradient at Pd is what is left of large parts that cancel. In our repeats of gradients over 0.3 × 10²¹ V/m² that passed our other checks, our DFT code's and VASP's sizes differed by over a quarter at 3 of 36 sites of Pd and 12 of 55 of Pt."], "caution": "Some of these results are doubtful; see the notes after them.", "values": {"sites": {"Mg1": {"Vzz_1e21_V_per_m2": 2.13, "asymmetry": 0.73, "isotope": "25Mg", "quadrupole_coupling_size_MHz": 10.3, "highest_NQR_line_MHz": 2.84}, "Mg2": {"Vzz_1e21_V_per_m2": 2.17, "asymmetry": 0.68, "isotope": "25Mg", "quadrupole_coupling_size_MHz": 10.4, "highest_NQR_line_MHz": 2.91}, "Ni": {"Vzz_1e21_V_per_m2": null}, "Pd": {"Vzz_1e21_V_per_m2": -5.88, "asymmetry": 0.51, "isotope": "105Pd", "quadrupole_coupling_size_MHz": 93.8, "highest_NQR_line_MHz": 26.9}, "In": {"Vzz_1e21_V_per_m2": 5.19, "asymmetry": 0.43, "Vzz_axis": "at right angles to c", "isotope": "115In", "quadrupole_coupling_size_MHz": 96.9, "highest_NQR_line_MHz": 15.9}}}, "structure": {"cell": {"a": 10.97, "c": 3.11}, "sites": [["Mg", "2c", 0, 0.5, 0.5], ["Mg", "8j", 0.0486, 0.1888, 0.5], ["Ni", "2a", 0, 0, 0], ["Pd", "4g", 0.3616, 0.8616, 0], ["In", "4g", 0.1783, 0.6783, 0]], "relaxed_in": "r²SCAN", "starting_structure": "a calculated one from the Alexandria database"}, "ground_state": {"method": "r²SCAN", "program": "our DFT code", "energy_above_hull_meV_per_atom": 105, "magnetic_order": "none"}, "notes_on_the_results": {"notes": ["In 10²¹ V/m², Vzz comes out as −0.96 (asymmetry 0.00) at Ni. That isn't given as a value, since it changes much with the k-points.", "At In, a coarser mesh of k-points changes the gradient by 18%.", "By Löwdin's projections, In's p orbital along the axis of Vzz holds 0.99 electrons, and the two across it 0.88 each on average. These counts move charge from anions to cations, so they compare only between sites with like neighbours, and to about 0.03 electron. In our tests an imbalance of under 0.2 electron followed the gradient poorly.", "At Mg1, Mg2 and Pd, a coarser mesh of k-points may change the gradient by up to a quarter, or by 0.04 × 10²¹ V/m² where it is small."]}, "run_times": {"this_property": ["Our DFT code, r²SCAN single point with electric field gradients, 2 runs (20 atoms): 29 s (256 k-points) and 32 s (500 k-points) on 16 vCPUs (Intel Xeon).", "Our DFT code, r²SCAN single point (20 atoms, 256 k-points): 31 s on 16 vCPUs (Intel Xeon).", "Together these used 25 vCPU-minutes."]}}